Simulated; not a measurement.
{"formula": "CaLaMgIn", "space_group": "F-43m", "property": "plasma frequency and Fermi velocity", "method": {"name": "r²SCAN", "program": "The DFT code and BoltzTraP2 26.3.1", "known_error": "In our tests on 28 metals, its plasma frequencies missed the measured ones by 13% in the median and were mostly too high, most of all in the magnets Fe and FeSn, at 1.7 and 2.6 times the measured."}, "notes": ["BoltzTraP2 interpolated the bands from 413 irreducible k-points. The sums over the Fermi surface are at 300 K, without spin–orbit coupling. The plasma frequency is Drude's, unscreened. All electrons are taken to have one mean free path λ, which isn't calculated. Correlations that make electrons heavier are left out."], "values": {"plasma_frequency_eV": 2.88, "rms_fermi_velocity_1e5_m_per_s": 4.89, "resistivity_times_mean_free_path_1e-16_ohm_m2": 30.7}, "structure": {"cell": {"a": 7.837}, "sites": [["Ca", "4a", 0, 0, 0], ["La", "4b", 0.5, 0.5, 0.5], ["Mg", "4c", 0.25, 0.25, 0.25], ["In", "4d", 0.75, 0.75, 0.75]], "relaxed_in": "r²SCAN", "starting_structure": "a calculated one from the Alexandria database"}, "ground_state": {"method": "r²SCAN", "program": "dft", "energy_above_hull_meV_per_atom": 35, "magnetic_order": "none"}, "notes_on_the_results": {"notes": ["On their own k-mesh, these sums have 0.40 states per eV and atom at the Fermi level."]}, "run_times": {"this_property": ["r²SCAN single point with band energies, 7 runs (4 atoms, 7×7×7 k-mesh): from 11 s (bands at 72 k-points) to 23 s (bands at 320 k-points) on 4 vCPUs (AMD EPYC), summing to 1.9 min.", "BoltzTraP2, band interpolation and Boltzmann transport, 4 runs (4 atoms, 3 bands): from 3 s (35 irreducible k-points) to 6 s (413 irreducible k-points) on 4 vCPUs (AMD EPYC), summing to 18 s.", "Together these used 8.9 vCPU-minutes."]}}